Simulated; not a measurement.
{"formula": "V9S8", "space_group": "P1", "property": "electric field gradients and quadrupole couplings", "method": {"name": "r²SCAN", "program": "dft", "known_error": "In our tests on 74 crystals, none a known magnet or with a U, 83 quadrupole couplings lay typically 10% from the measured ones, but small ones can be far off, and in four salts with nearly degenerate d orbitals Fe's Mössbauer splittings were mostly 1.6 to 3 times too large."}, "notes": ["The gradients are for atoms at rest. Vzz is the tensor's principal value of largest size. A coupling is the size of eQVzz/h, for the isotope's tabulated quadrupole moment Q (Stone, IAEA, INDC(NDS)-0833, 2021). A site's number counts its element's sites in the structure's order.", "The gradients are those of the magnetic state, whose order, uneven filling of the orbitals or slight distortion can give a site a gradient or an asymmetry that the structure's symmetry forbids. Where it makes a site's atoms differ, the largest is given. An NQR line leaves out the hyperfine field of that order, which would split it.", "The remaining notes are on the crystal's structure and ground state.", "r²SCAN can choose the wrong magnetic order, or give one to a crystal that really has none."], "caution": "Some of these results are doubtful; see the notes after them.", "structure": {"cell": {"a": 6.947, "b": 6.458, "c": 6.728, "alpha": 88.11, "beta": 75.08, "gamma": 74.64}, "sites": [["V", "1a", 0, 0, 0], ["V", "1a", 0.0207, 0.6433, 0.2393], ["V", "1a", 0.1453, 0.8147, 0.6089], ["V", "1a", 0.1752, 0.4517, 0.8481], ["V", "1a", 0.3626, 0.7282, 0.9238], ["V", "1a", 0.4865, 1.038, 0.0081], ["V", "1a", 0.5304, 0.6465, 0.2426], ["V", "1a", 0.6465, 0.819, 0.6034], ["V", "1a", 0.8101, 0.7211, 0.9191], ["S", "1a", 0.203, 0.9343, 0.2609], ["S", "1a", 0.3031, 0.0691, 0.7361], ["S", "1a", 0.3632, 0.4104, 0.1227], ["S", "1a", 0.4692, 0.5412, 0.5938], ["S", "1a", 0.6993, 0.9294, 0.2544], ["S", "1a", 0.7927, 0.0637, 0.744], ["S", "1a", 0.8723, 0.3952, 0.1158], ["S", "1a", 0.9733, 0.5381, 0.5865]], "relaxed_in": "r²SCAN", "starting_structure": "a guess, made by putting other elements into another crystal's structure, and relaxing or resizing it with learned potentials"}, "values": {"sites": {"V1": {"Vzz_1e21_V_per_m2": 1.17, "asymmetry": 0.58, "Vzz_axis": "at 18° to its shortest bond (to S)", "isotope": "51V", "quadrupole_coupling_size_MHz": 1.47, "highest_NQR_line_MHz": 0.303}, "V2": {"Vzz_1e21_V_per_m2": 2.37, "asymmetry": 0.15, "Vzz_axis": "at 90° to its shortest bond (to S)", "isotope": "51V", "quadrupole_coupling_size_MHz": 2.98, "highest_NQR_line_MHz": 0.638}, "V3": {"Vzz_1e21_V_per_m2": 1.06, "asymmetry": 0.7, "Vzz_axis": "towards a neighbouring S", "isotope": "51V", "quadrupole_coupling_size_MHz": 1.34, "highest_NQR_line_MHz": 0.272}, "V4": {"Vzz_1e21_V_per_m2": -1.1, "asymmetry": 0.82, "Vzz_axis": "at 13° to its shortest bond (to S)", "isotope": "51V", "quadrupole_coupling_size_MHz": 1.38, "highest_NQR_line_MHz": 0.275}, "V5": {"Vzz_1e21_V_per_m2": -3.82, "asymmetry": 0.22, "Vzz_axis": "at 73° to its shortest bond (to S)", "isotope": "51V", "quadrupole_coupling_size_MHz": 4.8, "highest_NQR_line_MHz": 1.02}, "V6": {"Vzz_1e21_V_per_m2": -2.92, "asymmetry": 0.57, "Vzz_axis": "towards a neighbouring S", "isotope": "51V", "quadrupole_coupling_size_MHz": 3.67, "highest_NQR_line_MHz": 0.76}, "V7": {"Vzz_1e21_V_per_m2": 2.86, "asymmetry": 0.57, "Vzz_axis": "at 86° to its shortest bond (to S)", "isotope": "51V", "quadrupole_coupling_size_MHz": 3.59, "highest_NQR_line_MHz": 0.744}, "V8": {"Vzz_1e21_V_per_m2": 1.73, "asymmetry": 0.23, "Vzz_axis": "at 85° to its shortest bond (to S)", "isotope": "51V", "quadrupole_coupling_size_MHz": 2.18, "highest_NQR_line_MHz": 0.464}, "V9": {"Vzz_1e21_V_per_m2": 3.27, "asymmetry": 1.0, "isotope": "51V", "quadrupole_coupling_size_MHz": 4.11, "highest_NQR_line_MHz": 0.787}, "S1": {"Vzz_1e21_V_per_m2": 2.04, "asymmetry": 0.89, "isotope": "33S", "quadrupole_coupling_size_MHz": 3.43, "highest_NQR_line_MHz": 1.93}, "S2": {"Vzz_1e21_V_per_m2": -1.47, "asymmetry": 0.9, "isotope": "33S", "quadrupole_coupling_size_MHz": 2.47, "highest_NQR_line_MHz": 1.39}, "S3": {"Vzz_1e21_V_per_m2": -2.24, "asymmetry": 0.16, "isotope": "33S", "quadrupole_coupling_size_MHz": 3.76, "highest_NQR_line_MHz": 1.89}, "S4": {"Vzz_1e21_V_per_m2": -3.12, "asymmetry": 0.14, "isotope": "33S", "quadrupole_coupling_size_MHz": 5.23, "highest_NQR_line_MHz": 2.62}, "S5": {"Vzz_1e21_V_per_m2": 2.69, "asymmetry": 0.35, "isotope": "33S", "quadrupole_coupling_size_MHz": 4.52, "highest_NQR_line_MHz": 2.31}, "S6": {"Vzz_1e21_V_per_m2": 1.57, "asymmetry": 0.97, "isotope": "33S", "quadrupole_coupling_size_MHz": 2.64, "highest_NQR_line_MHz": 1.51}, "S7": {"Vzz_1e21_V_per_m2": -2.6, "asymmetry": 0.32, "isotope": "33S", "quadrupole_coupling_size_MHz": 4.36, "highest_NQR_line_MHz": 2.22}, "S8": {"Vzz_1e21_V_per_m2": -3.17, "asymmetry": 0.59, "isotope": "33S", "quadrupole_coupling_size_MHz": 5.32, "highest_NQR_line_MHz": 2.81}}}, "ground_state": {"method": "r²SCAN", "program": "dft", "energy_above_hull_meV_per_atom": 139, "magnetic_order": "antiferromagnetic"}, "notes_on_the_results": {"notes": ["By Löwdin's projections, V5's d orbitals hold 4.00 electrons, and dxy + dx²−y² − (dxz + dyz)/2 − dz² is −0.17, with z along the axis of Vzz; V6's d orbitals hold 3.89 electrons, and dxy + dx²−y² − (dxz + dyz)/2 − dz² is −0.10, with z along the axis of Vzz; V9's d orbitals hold 3.98 electrons, and dxy + dx²−y² − (dxz + dyz)/2 − dz² is +0.13, with z along the axis of Vzz. These counts move charge from anions to cations, so they compare only between sites with like neighbours, and to about 0.03 electron. A positive imbalance makes Vzz more positive, but uneven p orbitals, which aren't counted, often outweigh it.", "Where the asymmetry is near 1, Vzz's sign and axis say little.", "The remaining notes are on the crystal's structure and ground state.", "The crystal's relaxation moved far from the starting structure.", "Calculated moments can open a gap as narrow as this crystal's in one that is really a metal, as r²SCAN's do in TaSe₂, though a real gap may also be wider."]}, "run_times": {"this_property": ["r²SCAN single point with electric field gradients (34 atoms, 192 k-points, spin-polarised): 15 min on 16 vCPUs (AMD EPYC).", "r²SCAN single point (34 atoms, 192 k-points, spin-polarised): 17 min on 16 vCPUs (AMD EPYC).", "Together these used 8.7 vCPU-hours."]}}